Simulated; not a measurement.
{"series": "Responses to fields and strains: ZrO2 with 4 Ti on cation sites, in a cell of 32 formula units, as a (111) film", "what_changes": "the strain", "about": "These values are gathered from the members' own records, and the series may have further members that aren't given here. A pair of members is compared in the methods that have both. The methods disagree on it if two put it in opposite orders, each by more than any stated margin, and it's otherwise too close to tell if one is within that margin. Signs are counted likewise. A percentage is null where the mean size is within the margin. Agreement between methods doesn't show that they're right.", "quantities": [{"quantity": "the polar phase's static permittivity normal to the film", "methods_and_checks": ["DFT, for one domain at 0 K, from structures that the learned potential PET-MAD proposed. Each functional has its own relaxations. Against measurements, the static permittivity of stress-free cells in r²SCAN+rVV10 had errors of −31 to +145% (8 values) in HfO2 and its alloys and −11 to +27% (6 values) in ZrO2 and its alloys."], "members": [{"member": "-2%", "r²SCAN+rVV10": 28.8, "r²SCAN": 30.1, "PBEsol": 30.2, "LDA": 27.8}, {"member": "0%", "r²SCAN+rVV10": 29.3, "r²SCAN": 33.2, "PBEsol": 30.4, "LDA": 28.1}, {"member": "2%", "note": "In r²SCAN+rVV10 and r²SCAN the polar cell lies 25 to 31% of the way from the pure phase to the tetragonal phase, so its piezoelectric constants can be far from an undistorted one's.", "r²SCAN+rVV10": 37.7, "r²SCAN": 40.5, "PBEsol": 40.3, "LDA": 33.7}], "agreement": {"margin": 0.3, "all methods": {"on_each_member's_sign": {"agree": 3, "disagree": 0}, "on_each_pair's_order": {"agree": 2, "disagree": 0, "too_close_to_tell": 1}}, "r²SCAN against r²SCAN+rVV10": {"on_each_member's_sign": {"agree": 3, "disagree": 0}, "on_each_pair's_order": {"agree": 3, "disagree": 0}, "mean_difference": 2.67, "mean_absolute_difference_as_percent_of_the_mean_size": 8.4, "mean_absolute_difference_in_changes_between_members_as_percent_of_their_mean_size": 29.2}, "PBEsol against r²SCAN+rVV10": {"on_each_member's_sign": {"agree": 3, "disagree": 0}, "on_each_pair's_order": {"agree": 2, "disagree": 0, "too_close_to_tell": 1}, "mean_difference": 1.7, "mean_absolute_difference_as_percent_of_the_mean_size": 5.3, "mean_absolute_difference_in_changes_between_members_as_percent_of_their_mean_size": 16.9}, "LDA against r²SCAN+rVV10": {"on_each_member's_sign": {"agree": 3, "disagree": 0}, "on_each_pair's_order": {"agree": 2, "disagree": 0, "too_close_to_tell": 1}, "mean_difference": -2.07, "mean_absolute_difference_as_percent_of_the_mean_size": 6.5, "mean_absolute_difference_in_changes_between_members_as_percent_of_their_mean_size": 33.7}}}, {"quantity": "the polar phase's e33, in C/m²", "methods_and_checks": ["DFT, for one domain at 0 K, from structures that the learned potential PET-MAD proposed. Each functional has its own relaxations. Signs are for an axis along the polarisation, as counted from the fluorite structure. This quantity wasn't checked against measurements in HfO2 or ZrO2."], "members": [{"member": "-2%", "r²SCAN+rVV10": -2.43, "r²SCAN": -2.49, "PBEsol": -2.22, "LDA": -2.47}, {"member": "0%", "r²SCAN+rVV10": -2.9, "r²SCAN": -2.65, "PBEsol": -2.56, "LDA": -2.2}, {"member": "2%", "note": "In r²SCAN+rVV10 and r²SCAN the polar cell lies 25 to 31% of the way from the pure phase to the tetragonal phase, so its piezoelectric constants can be far from an undistorted one's.", "r²SCAN+rVV10": -2.94, "r²SCAN": -2.8, "PBEsol": -3.12, "LDA": -3.1}], "agreement": {"margin": 0.015, "all methods": {"on_each_member's_sign": {"agree": 3, "disagree": 0}, "on_each_pair's_order": {"agree": 2, "disagree": 1}}, "r²SCAN against r²SCAN+rVV10": {"on_each_member's_sign": {"agree": 3, "disagree": 0}, "on_each_pair's_order": {"agree": 3, "disagree": 0}, "mean_difference": 0.11, "mean_absolute_difference_as_percent_of_the_mean_size": 5.4, "mean_absolute_difference_in_changes_between_members_as_percent_of_their_mean_size": 60.8}, "PBEsol against r²SCAN+rVV10": {"on_each_member's_sign": {"agree": 3, "disagree": 0}, "on_each_pair's_order": {"agree": 3, "disagree": 0}, "mean_difference": 0.123, "mean_absolute_difference_as_percent_of_the_mean_size": 8.8, "mean_absolute_difference_in_changes_between_members_as_percent_of_their_mean_size": 102.0}, "LDA against r²SCAN+rVV10": {"on_each_member's_sign": {"agree": 3, "disagree": 0}, "on_each_pair's_order": {"agree": 2, "disagree": 1}, "mean_difference": 0.167, "mean_absolute_difference_as_percent_of_the_mean_size": 10.9, "mean_absolute_difference_in_changes_between_members_as_percent_of_their_mean_size": 168.6}}}, {"quantity": "the polar phase's d33 with its plane clamped, in pm/V", "methods_and_checks": ["DFT, for one domain at 0 K, from structures that the learned potential PET-MAD proposed. Each functional has its own relaxations. Signs are for an axis along the polarisation, as counted from the fluorite structure. This quantity wasn't checked against measurements in HfO2 or ZrO2."], "members": [{"member": "-2%", "r²SCAN+rVV10": -3.93, "r²SCAN": -5.62, "PBEsol": -3.55, "LDA": -2.83}, {"member": "0%", "r²SCAN+rVV10": -4.82, "r²SCAN": -6.93, "PBEsol": -4.08, "LDA": -2.34}, {"member": "2%", "note": "In r²SCAN+rVV10 and r²SCAN the polar cell lies 25 to 31% of the way from the pure phase to the tetragonal phase, so its piezoelectric constants can be far from an undistorted one's.", "r²SCAN+rVV10": -2.25, "r²SCAN": -2.07, "PBEsol": -1.92, "LDA": -1.72}], "agreement": {"margin": 0.05, "all methods": {"on_each_member's_sign": {"agree": 3, "disagree": 0}, "on_each_pair's_order": {"agree": 2, "disagree": 1}}, "r²SCAN against r²SCAN+rVV10": {"on_each_member's_sign": {"agree": 3, "disagree": 0}, "on_each_pair's_order": {"agree": 3, "disagree": 0}, "mean_difference": -1.21, "mean_absolute_difference_as_percent_of_the_mean_size": 36.2, "mean_absolute_difference_in_changes_between_members_as_percent_of_their_mean_size": 89.1}, "PBEsol against r²SCAN+rVV10": {"on_each_member's_sign": {"agree": 3, "disagree": 0}, "on_each_pair's_order": {"agree": 3, "disagree": 0}, "mean_difference": 0.483, "mean_absolute_difference_as_percent_of_the_mean_size": 13.2, "mean_absolute_difference_in_changes_between_members_as_percent_of_their_mean_size": 16.0}, "LDA against r²SCAN+rVV10": {"on_each_member's_sign": {"agree": 3, "disagree": 0}, "on_each_pair's_order": {"agree": 2, "disagree": 1}, "mean_difference": 1.37, "mean_absolute_difference_as_percent_of_the_mean_size": 37.4, "mean_absolute_difference_in_changes_between_members_as_percent_of_their_mean_size": 75.9}}}, {"quantity": "the tetragonal phase's static permittivity normal to the film, with its fourfold axis at about 55° to the film's normal", "methods_and_checks": ["DFT, for one domain at 0 K, from structures that the learned potential PET-MAD proposed. Each functional has its own relaxations. Against measurements, the static permittivity of stress-free cells in r²SCAN+rVV10 had errors of −31 to +145% (8 values) in HfO2 and its alloys and −11 to +27% (6 values) in ZrO2 and its alloys."], "members": [{"member": "-2%", "note": "In every method the tetragonal cell has distorted with the cell's own period, and only 61 to 75% of the Hf and Zr that could have eight bonds keep them. That can halve its permittivity.", "r²SCAN+rVV10": 49.7, "r²SCAN": 57.6, "PBEsol": 52.7, "LDA": 41.5}, {"member": "0%", "note": "In r²SCAN+rVV10, r²SCAN and PBEsol the tetragonal cell has distorted with the cell's own period, and only 68 to 79% of the Hf and Zr that could have eight bonds keep them. That can halve its permittivity.", "r²SCAN+rVV10": 49.1, "r²SCAN": 57.8, "PBEsol": 54.3, "LDA": 46.8}, {"member": "2%", "note": "In every method the tetragonal cell has distorted with the cell's own period, and only 21 to 57% of the Hf and Zr that could have eight bonds keep them. That can halve its permittivity.", "r²SCAN+rVV10": 34.2, "r²SCAN": 34.2, "PBEsol": 35.6, "LDA": 38.3}], "agreement": {"margin": 0.5, "all methods": {"on_each_member's_sign": {"agree": 3, "disagree": 0}, "on_each_pair's_order": {"agree": 2, "disagree": 1}}, "r²SCAN against r²SCAN+rVV10": {"on_each_member's_sign": {"agree": 3, "disagree": 0}, "on_each_pair's_order": {"agree": 2, "disagree": 0, "too_close_to_tell": 1}, "mean_difference": 5.53, "mean_absolute_difference_as_percent_of_the_mean_size": 12.5, "mean_absolute_difference_in_changes_between_members_as_percent_of_their_mean_size": 56.1}, "PBEsol against r²SCAN+rVV10": {"on_each_member's_sign": {"agree": 3, "disagree": 0}, "on_each_pair's_order": {"agree": 2, "disagree": 1}, "mean_difference": 3.2, "mean_absolute_difference_as_percent_of_the_mean_size": 7.2, "mean_absolute_difference_in_changes_between_members_as_percent_of_their_mean_size": 24.5}, "LDA against r²SCAN+rVV10": {"on_each_member's_sign": {"agree": 3, "disagree": 0}, "on_each_pair's_order": {"agree": 2, "disagree": 1}, "mean_difference": -2.13, "mean_absolute_difference_as_percent_of_the_mean_size": 11.0, "mean_absolute_difference_in_changes_between_members_as_percent_of_their_mean_size": 79.4}}}, {"quantity": "the monoclinic phase's static permittivity normal to the film, with its long axis (when stress-free) at about 55° to the film's normal, its twofold axis at about 55° to the film's normal and the normal within its acute angle", "methods_and_checks": ["DFT, for one domain at 0 K, from structures that the learned potential PET-MAD proposed. Each functional has its own relaxations. Against measurements, the static permittivity of stress-free cells in r²SCAN+rVV10 had errors of −31 to +145% (8 values) in HfO2 and its alloys and −11 to +27% (6 values) in ZrO2 and its alloys."], "members": [{"member": "-2%", "note": "In every method the monoclinic cell lies 34 to 40% of the way from the pure phase to the tetragonal phase, so its permittivity can be far from an undistorted one's.", "r²SCAN+rVV10": 25.6, "r²SCAN": 25.7, "PBEsol": 35.1}, {"member": "0%", "note": "In every method the monoclinic cell lies 27 to 34% of the way from the pure phase to the polar phase or the tetragonal phase, so its permittivity can be far from an undistorted one's.", "r²SCAN+rVV10": 27.9, "r²SCAN": 28.4, "PBEsol": 28.4, "LDA": 27.3}], "agreement": {"margin": 0.3, "all methods": {"on_each_member's_sign": {"agree": 2, "disagree": 0}, "on_each_pair's_order": {"agree": 0, "disagree": 1}}, "r²SCAN against r²SCAN+rVV10": {"on_each_member's_sign": {"agree": 2, "disagree": 0}, "on_each_pair's_order": {"agree": 1, "disagree": 0}, "mean_difference": 0.3, "mean_absolute_difference_as_percent_of_the_mean_size": 1.1, "mean_absolute_difference_in_changes_between_members_as_percent_of_their_mean_size": 17.4}, "PBEsol against r²SCAN+rVV10": {"on_each_member's_sign": {"agree": 2, "disagree": 0}, "on_each_pair's_order": {"agree": 0, "disagree": 1}, "mean_difference": 5.0, "mean_absolute_difference_as_percent_of_the_mean_size": 18.7, "mean_absolute_difference_in_changes_between_members_as_percent_of_their_mean_size": 391.3}}}]}